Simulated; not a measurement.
{"formula": "LaNbO4", "space_group": "I4_1/amd", "property": "band gap", "method": {"name": "HSE06, without phonons or spin–orbit coupling, but for the values that name the coupling", "program": "dft"}, "notes": ["Coordinates of k are in the reciprocal axes of the conventional cell."], "caution": "The crystal's structure or ground state is in some doubt; see the notes after the results.", "values": {"band_gap_eV": 5.74, "gap_type": "indirect", "valence_top_at": "zone-boundary point k = (0.5, 0, 0.5)", "conduction_bottom_at": "Γ", "least_direct_gap_eV": 5.84, "least_direct_gap_at": "Γ", "band_gap_with_spin_orbit_eV": 5.74}, "measured": ["Measured on LaNbO4 (monoclinic fergusonite, C2/c): band gap 4.35 eV (powder, UV-vis diffuse reflectance).", "Measured on LaNbO4 (C2/c): optical gap 4.35 eV (from a fit that allows for excitons, at an unstated temperature, by diffuse reflectance, on a powder)."], "structure": {"origin_choice": 2, "cell": {"a": 7.589, "c": 6.881}, "sites": [["La", "4a", 0, 0.75, 0.125], ["Nb", "4b", 0, 0.25, 0.375], ["O", "16h", 0, 0.0657, 0.1996]], "relaxed_in": "r²SCAN", "starting_structure": "a calculated one from the Alexandria database"}, "ground_state": {"method": "r²SCAN", "program": "dft", "energy_above_hull_meV_per_atom": 77, "band_gap_eV": 4.7, "magnetic_order": "none"}, "notes_on_the_results": {"notes": ["Spin–orbit coupling doesn't change the gap in r²SCAN on this structure, and so is taken not to change HSE06's.", "The remaining notes are on the crystal's structure and ground state.", "The crystal lies 77 meV per atom above another structure of this formula, a measured one (COD 1525401) in space group C2/c."], "on_the_method": {"known_error": "In our tests on 35 oxides of early transition metals to which it gave over 4 eV, HSE06's gap was always wider than the measured one, mostly an edge of absorption, by 1.0 eV on average."}}, "run_times": {"this_property": ["HSE06 single point with band energies (12 atoms, 3×3×3 k-mesh, bands at 4 k-points): 10 s on 16 vCPUs (AMD EPYC).", "r²SCAN+SOC single point with band energies (12 atoms, 45 k-points, with a search for the band edges over many further k-points): 13 s on 16 vCPUs (AMD EPYC).", "Together these used 6.1 vCPU-minutes.", "Of these, the runs added for a study of the band edges with spin–orbit coupling (methods run: r²SCAN+SOC) used 3.5 vCPU-minutes.", "A calculation may also rest on runs that weren't added for it."]}}